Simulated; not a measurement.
{"formula": "ScRhF6", "space_group": "R-3", "property": "point defect", "of": {"defect": "Sc vacancy"}, "method": {"name": "r²SCAN supercell at one k-point, searched from several starting structures in PBEsol, corrected for its size, and set against HSE06's band edges", "program": "VASP 6.6.1, with our DFT code for the band edges and the permittivity, and pydefect 0.10.1 for the correction", "known_error": "This sort of defect wasn't checked systematically, but donors' levels deeper than 0.1 eV were 0.4 eV from measured ones on average, and anion vacancies' 0.6 eV; formation energies were 0.5 eV off for Schottky and Frenkel pairs, nearly all in halides, and a like calculation of neutral oxygen vacancies was 0.8 eV off."}, "notes": ["Charges from +3 to −3 were calculated, in a supercell of 64 atoms whose images lie 10.2 Å apart. There, at one mean-value k-point, away from Γ, VASP relaxed 37 defect structures with PBEsol, and then, with r²SCAN, the best at each charge that the defect held. A relaxation stops, often at its first step in the second functional, once it is predicted to gain under 4 meV more in the first or 8 meV in the second, and that gain is counted. One that runs out of steps may have up to 50 meV left. The size correction (after Kumagai and Oba) uses a static permittivity of 6.0 to 6.7 by axis.", "Each charge's spin was chosen at a k-point that splits degenerate levels, and in PBEsol unless another came close there, so a higher one may be the true one.", "The remaining notes are on the crystal's structure and ground state.", "In our tests on compounds of Rh, Ir, Pd, Pt or Au with oxygen or a halogen, the gap in r²SCAN was typically 30 to 50% narrower than HSE06's, which may itself be too wide."], "caution": "Some of these results are doubtful; see the notes after them.", "structure": {"cell": {"a": 5.125, "c": 13.944}, "sites": [["Sc", "3a", 0, 0, 0], ["Rh", "3b", 0, 0, 0.5], ["F", "18f", 0.0053, 0.3717, 0.2494]], "relaxed_in": "r²SCAN", "starting_structure": "a calculated one, made by putting other elements into a structure from the Materials Project or the Crystallography Open Database and relaxing it with the learned potential PET-OMat"}, "values": {"stable_charges": null, "transition_levels": null, "formation_energy_with_fermi_level_at_valence_band_top_eV": null, "formation_energy_with_fermi_level_in_mid_gap_eV": null}, "ground_state": {"method": "r²SCAN", "program": "our DFT code", "energy_above_hull_meV_per_atom": 22, "magnetic_order": "none"}, "notes_on_the_results": {"notes": ["The band edges are HSE06's, by our DFT code, 4.3 eV apart. Aligned by the mean electrostatic potential, HSE06's valence-band top lies 1.22 eV below r²SCAN's, and its conduction-band bottom 0.75 eV above r²SCAN's, whose gap is 2.35 eV with the supercell's settings. Unless it is said below, a deep level stays put while those edges move, so its depth changes by that edge's shift.", "The defect's levels aren't settled, since at a charge of +3, +2, 0 and −1 a run didn't finish or didn't settle.", "The study goes on without counting those runs of the defect, so none of the numbers below is settled. That leaves no calculated state at a charge of +3 and −1, though one there may be stable. It may lie far lower, so any formation energy below may be far too high, and any charge beyond those that were calculated is a guess. As the Fermi level rises through the gap, the defect's charge goes from +2 to +1, then 0, then −2, then −3. (+2/+1) lies 0.75 eV above the valence-band top and 3.57 eV below the conduction-band bottom. (+1/0) lies 1.32 eV above the valence-band top and 3.00 eV below the conduction-band bottom. (0/−2) isn't settled: at a charge of −1, a state that holds its hole may be missing. Whatever that state's energy, the charges 0 and −2 cross 2.20 eV above the valence-band top and 2.12 eV below the conduction-band bottom. The charge of 0 may not be stable at all, since the state at a charge of −1 may lie lower. (−2/−3) lies 3.15 eV above the valence-band top and 1.17 eV below the conduction-band bottom.", "At a charge of −3, its 6 nearest F (at first 2.02 Å away) move about 0.25 Å outwards. At a charge of −2, with one unpaired electron and 70% of the atoms' spin on six Rh and one F, its 6 nearest F (at first 2.02 Å away) move about 0.2 Å outwards. At a charge of 0, with three unpaired electrons and 67% of the atoms' spin on six Rh, its 6 nearest F (at first 2.02 Å away) move about 0.1 Å outwards. At a charge of +1, with four unpaired electrons and 68% of the atoms' spin on six Rh, its 6 nearest F (at first 2.02 Å away) move about 0.1 Å outwards. At a charge of +2, with one unpaired electron and 68% of the atoms' spin on six Rh, its 6 nearest F (at first 2.02 Å away) move about 0.1 Å outwards.", "Formation energy, not settled: 1.15 eV with the Fermi level in mid-gap (−0.92 eV at the valence-band top and −4.26 eV at the conduction-band bottom), under the conditions of growth that favour the defect most, with a chemical potential, counted from the element at 0 K, of −13.75 eV for Sc, in equilibrium with F₂ gas at 1000 K and 1 bar and solid ScF₃ from the Materials Project. Under the conditions that favour it least, it costs 3.97 eV more. Where the energy is below zero, the defect would form until it had moved the Fermi level. These energies put the crystal 22 meV per atom above its competing phases of other formulas, which is within the functional's error, so it is taken as level with them, which narrows the chemical potentials' range or fixes them.", "At a charge of +1 the defect can capture an electron from the conduction-band bottom, which frees 3.00 eV. Its luminescence isn't settled, since its levels aren't, so these numbers are only for information. The atoms then move, by 0.8 amu^½ Å in mass-weighted distance, and give 0.36 eV to phonons, so the emission peaks at 2.64 eV. Of that relaxation, 0.29 eV is the correction for the cell's size, mostly for the ions' polarisation beyond it. The motion and its forces are only those within the cell. They relax too little within the cell for the phonons' energy to be told from noise, but by a classical estimate the band is 0.32 eV wide at half its height at 300 K. As it came, that energy is 69 meV, for a Huang–Rhys factor of 5.2, which is only for information. The two states' parabolas cross 4.8 eV up, which is the classical barrier to capture without light. Any error in HSE06's gap passes into these energies.", "At a charge of +3, +2, +1, 0 and −1 at least one starting structure didn't settle, or rearranged the whole cell, and is left out. At a charge of −1 or above, the vacancy's holes can bond the anions around it in many ways. So further starting structures brought those anions together, or moved one towards the empty site. The most promising new structures, if any, were also relaxed in r²SCAN, and count where it finds them clearly lower. A still lower one isn't ruled out."]}, "run_times": {"this_property": ["Our DFT code, r²SCAN single point (8 atoms, 98 k-points): 5 s on 4 vCPUs (AMD EPYC).", "Our DFT code, HSE06 single point with band energies (8 atoms, 98 k-points, bands at 3 k-points): 34 s on 16 vCPUs (AMD EPYC).", "Our DFT code, r²SCAN single point with band energies (8 atoms, 6×6×6 k-mesh, bands at 4 k-points): 6 s on 4 vCPUs (AMD EPYC).", "Our DFT code, r²SCAN DFPT Γ-point phonons, permittivity and Born charges with their ground state (8 atoms, 162 k-points, further k-points of its own for the field's response): 23 s on 16 vCPUs (AMD EPYC).", "pydefect, finite-size charge corrections, 32 runs: 1 to 3 s each on 4 vCPUs, summing to 76 s.", "Its runs, timed or not, include those on the perfect crystal, and any on an element, but not those behind its hull of competing phases."]}}